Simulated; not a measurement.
{"material": "amorphous Zr₅₉Nb₁₁Te₃₀ oxide", "family": "optical oxide films and glasses", "design": {"base": "Zr", "second": "Te", "second_percent": 30, "third": "Nb", "third_percent": 11, "fourth": null, "fourth_percent": 0}, "nominal_atomic_percent": {"Nb": 3.6, "O": 67.27, "Te": 9.82, "Zr": 19.31}, "method": "One cell of this glass, which learned potentials quenched from the melt and DFT then relaxed. One cell's values scatter about the glass's. Springs kept the hot anions from pairing. So fast a quench leaves more disorder than a real glass has, and the composition may really crystallise or unmix. VASP then calculated the cells in r²SCAN+rVV10 at one k-point, without spin. A cell counts as relaxed if no force is over 0.15 eV/Å. A learned potential proposes how the ions follow a strain or a field, and directions in which it slides are pinned. That can leave one cell's modulus a fifth too high. The moduli are Voigt's averages, an upper bound. Neighbours are counted within 1.32 times the cation's usual distance to its three nearest anions, and their means are over the cations. The mean bond length averages each kind of bond's median. The formation energy is from the elements' crystals and molecules, whose runs had their own cutoff and k-meshes, with no correction. The electrons' responses are plain r²SCAN's. The spectrum is of independent electrons on a finer mesh, with the empty bands raised by HSE06's shift. Tauc's line is fitted where α is 30,000 to 200,000 per cm, and no gap is given where it ends well below the cells' lowest transitions. The index is at 633 nm, from ε∞ in a finite field, with that spectrum's dispersion.", "check_against_measurements": {"summary": "Against measurements on dense films and bulk glasses of oxides and oxynitrides, this method's mean error, and its root-mean-square error in a change, were: density 1% low and 5% (45 cases); Young's modulus 18% low and 21% (29 cases); index 1% high and 3% (34 cases); dielectric constant κ 3% low and 37% (76 cases); Tauc gap 13% low and 23% (31 cases, and 1 with no value). Over amorphous materials of all sorts, they were 1% high and 2% for 50 bond lengths, and 1% high and 13% for 53 coordination numbers. No formation energy or thermal conductivity was compared.", "properties": {"density": {"bar": "met", "least_change_taken_as_resolved": "12%"}, "Young's modulus": {"bar": "missed, with an error in a change of 21% (23% among films), against a bar of 11% and 64% for predicting no change", "least_change_taken_as_resolved": "26%"}, "refractive index": {"bar": "missed, with an error in a change of 4.1% among films, against a bar of 3.5% and 19% for predicting no change", "least_change_taken_as_resolved": "7%"}, "dielectric constant κ": {"bar": "missed, with an error in a change of 37% (45% among films), against a bar of 15% and 90% for predicting no change", "least_change_taken_as_resolved": "57%"}, "Tauc gap": {"bar": "missed, with an error in a change of 23%, against a bar of 9% and 39% for predicting no change", "least_change_taken_as_resolved": "26%"}, "mean bond length": {"bar": "missed, with an error in a change of 2.7% among films, against a bar of 2% and 22% for predicting no change", "least_change_taken_as_resolved": "4%"}, "mean coordination number": {"bar": "missed, with an error in a change of 13% (15% among films), against a bar of 10% and 69% for predicting no change", "least_change_taken_as_resolved": "17%"}}}, "known_limit": "In the comparison with measurements, five of nine films with much La or Zr had a calculated κ of 1.6 to 1.8 times the measured one, though two of LaLuO₃ had a third too little. So a rise in κ that comes from adding either may not be real.", "atoms_in_the_cell": {"Nb": 4, "O": 68, "Te": 10, "Zr": 19}, "density_g_per_cm3": 4.892, "youngs_modulus_gpa": 64.371, "mean_coordination": 5.455, "mean_bond_length_angstrom": 2.064, "formation_energy_ev_per_atom": -2.775, "static_dielectric_constant": 16.212, "refractive_index": 2.058, "tauc_gap_ev": 4.304, "bulk_modulus_gpa": 44.988, "shear_modulus_gpa": 25.513, "electronic_dielectric_constant": 4.059, "hse06_gap_between_levels_at_gamma_ev": 4.481, "failures": [], "structure_from_the_learned_potential": {"cubic_cell_side_angstrom": 11.529, "positions_angstrom": {"Nb": [[3.716, 3.917, 4.508], [5.34, 10.721, 8.702], [1.669, 8.472, 0.14], [5.068, 6.065, 6.557]], "O": [[3.66, 9.942, 8.282], [3.1, 8.618, 1.786], [2.67, 7.06, 10.845], [0.647, 7.972, 1.767], [2.083, 4.106, 3.672], [0.344, 9.366, 5.62], [7.832, 2.564, 1.321], [3.166, 9.783, 11.176], [10.49, 0.223, 11.055], [6.711, 4.831, 1.579], [5.856, 5.586, 8.269], [0.127, 2.939, 9.153], [6.429, 1.045, 3.024], [11.482, 7.746, 10.986], [10.64, 8.376, 8.14], [3.785, 3.424, 0.869], [9.965, 0.933, 1.917], [9.221, 9.307, 11.296], [0.819, 1.582, 3.271], [4.183, 7.641, 6.952], [4.191, 2.975, 9.055], [9.784, 1.768, 7.346], [2.9, 5.856, 8.182], [6.481, 6.63, 5.714], [7.517, 4.98, 10.369], [9.066, 10.305, 8.735], [9.054, 4.45, 6.528], [5.827, 9.985, 1.76], [8.215, 10.382, 2.116], [6.707, 7.681, 0.357], [4.248, 10.794, 3.582], [5.872, 2.638, 11.054], [9.57, 8.903, 3.951], [3.112, 1.929, 5.16], [1.981, 0.926, 11.035], [3.645, 6.064, 2.127], [11.028, 6.885, 5.763], [1.981, 7.633, 4.174], [3.971, 5.796, 4.792], [0.239, 11.175, 8.812], [5.236, 0.681, 7.499], [8.189, 5.467, 3.799], [4.57, 3.847, 6.316], [7.312, 2.891, 8.199], [2.016, 4.186, 10.277], [4.575, 0.978, 1.026], [10.831, 6.418, 3.211], [0.73, 10.186, 11.36], [2.318, 0.927, 8.053], [8.789, 6.419, 1.285], [4.999, 3.418, 3.355], [10.268, 4.257, 1.653], [10.784, 3.782, 4.38], [5.089, 8.202, 9.589], [9.543, 2.682, 11.022], [0.508, 1.015, 5.858], [1.915, 3.367, 7.246], [6.486, 10.508, 10.266], [0.543, 2.421, 0.99], [2.107, 11.252, 2.085], [6.598, 9.847, 7.511], [11.294, 10.347, 2.723], [1.041, 5.081, 1.012], [10.302, 5.241, 10.901], [7.864, 7.767, 9.016], [1.597, 8.898, 9.334], [4.894, 5.41, 10.7], [4.221, 0.309, 9.901]], "Te": [[8.909, 1.049, 0.297], [9.56, 10.747, 3.4], [3.639, 7.525, 3.323], [1.782, 0.602, 4.552], [8.347, 2.711, 6.647], [8.317, 8.983, 7.653], [0.497, 8.042, 6.932], [6.126, 10.805, 3.494], [7.269, 6.408, 2.449], [1.411, 4.697, 8.455]], "Zr": [[3.697, 2.021, 10.884], [0.027, 8.237, 3.73], [8.559, 4.333, 0.455], [2.221, 10.931, 9.587], [6.048, 3.847, 9.462], [11.503, 3.655, 11.06], [9.88, 5.384, 4.851], [3.239, 5.27, 0.306], [6.404, 6.797, 10.077], [3.339, 7.848, 8.838], [10.926, 6.387, 1.042], [3.786, 2.088, 7.292], [5.773, 2.554, 1.631], [3.799, 10.655, 1.383], [0.483, 0.376, 1.131], [7.357, 9.552, 0.253], [0.367, 3.591, 2.72], [0.242, 1.389, 7.843], [10.683, 9.654, 10.001]]}}, "structure_relaxed_by_dft": {"cubic_cell_side_angstrom": 11.49, "positions_angstrom": {"Nb": [[3.689, 3.864, 4.502], [5.331, 10.59, 8.7], [1.667, 8.432, 0.158], [5.032, 6.042, 6.509]], "O": [[3.603, 9.898, 8.233], [3.055, 8.6, 1.824], [2.698, 7.055, 10.81], [0.61, 7.967, 1.774], [2.082, 4.065, 3.614], [0.351, 9.347, 5.625], [7.833, 2.533, 1.329], [3.177, 9.732, 11.139], [10.48, 0.248, 11.02], [6.654, 4.791, 1.548], [5.85, 5.591, 8.22], [0.157, 2.951, 9.096], [6.39, 1.038, 3.065], [11.452, 7.702, 10.951], [10.622, 8.342, 8.116], [3.786, 3.404, 0.858], [9.942, 0.94, 1.918], [9.226, 9.289, 11.314], [0.788, 1.551, 3.295], [4.143, 7.626, 6.889], [4.194, 2.951, 9.01], [9.733, 1.777, 7.326], [2.922, 5.824, 8.163], [6.427, 6.614, 5.629], [7.51, 4.999, 10.309], [9.052, 10.266, 8.711], [8.95, 4.413, 6.5], [5.813, 9.921, 1.817], [8.195, 10.4, 2.158], [6.679, 7.7, 0.317], [4.229, 10.765, 3.588], [5.88, 2.669, 11.02], [9.499, 8.949, 3.99], [3.09, 1.886, 5.129], [1.996, 0.925, 11.012], [3.642, 6.076, 2.118], [10.941, 6.886, 5.76], [1.907, 7.538, 4.166], [3.9, 5.753, 4.787], [0.238, 11.126, 8.791], [5.206, 0.605, 7.466], [8.114, 5.379, 3.767], [4.583, 3.8, 6.287], [7.266, 2.847, 8.153], [2.025, 4.182, 10.225], [4.609, 0.961, 1.007], [10.695, 6.441, 3.208], [0.745, 10.145, 11.323], [2.3, 0.93, 8.038], [8.711, 6.39, 1.288], [5.005, 3.428, 3.357], [10.235, 4.253, 1.639], [10.742, 3.794, 4.394], [5.137, 8.276, 9.453], [9.509, 2.67, 10.969], [0.505, 0.962, 5.845], [1.934, 3.372, 7.179], [6.488, 10.478, 10.262], [0.549, 2.418, 0.984], [2.129, 11.242, 2.088], [6.644, 9.853, 7.467], [11.245, 10.338, 2.744], [1.039, 5.09, 1.001], [10.257, 5.228, 10.859], [7.888, 7.746, 8.92], [1.574, 8.844, 9.303], [4.889, 5.437, 10.63], [4.234, 0.28, 9.855]], "Te": [[8.896, 1.044, 0.296], [9.531, 10.785, 3.435], [3.58, 7.495, 3.351], [1.767, 0.551, 4.538], [8.283, 2.667, 6.603], [8.34, 8.975, 7.578], [0.504, 8.0, 6.903], [6.096, 10.763, 3.54], [7.201, 6.345, 2.451], [1.428, 4.681, 8.401]], "Zr": [[3.721, 1.994, 10.834], [11.47, 8.241, 3.722], [8.517, 4.315, 0.438], [2.212, 10.889, 9.557], [6.028, 3.853, 9.411], [11.482, 3.657, 11.012], [9.798, 5.381, 4.857], [3.245, 5.251, 0.305], [6.428, 6.813, 10.002], [3.335, 7.833, 8.798], [10.865, 6.369, 1.049], [3.804, 2.03, 7.256], [5.772, 2.544, 1.654], [3.813, 10.612, 1.38], [0.492, 0.377, 1.13], [7.36, 9.558, 0.303], [0.35, 3.549, 2.734], [0.228, 1.37, 7.813], [10.657, 9.602, 9.967]]}}, "run_times": ["melt and quench on the learned potential PET-MAD-S 1.6 (with VASP's single points, to correct its pressure), 6 runs (97 to 104 atoms): 9,158 to 13,725 s each on 4 vCPUs (AMD EPYC).", "r²SCAN+rVV10 relaxation in VASP, 6 runs (97 to 104 atoms): 466 to 2,349 s each on 16 vCPUs (AMD EPYC, Intel Xeon).", "r²SCAN response to a field in VASP, 4 runs (97 to 104 atoms): 1,538 to 3,711 s each on 16 vCPUs (AMD EPYC, Intel Xeon).", "r²SCAN+rVV10 force constants in VASP, 4 runs (97 to 104 atoms): 583 to 966 s each on 16 vCPUs (AMD EPYC, Intel Xeon).", "r²SCAN+rVV10 elastic constants in VASP, 5 runs (97 to 104 atoms): 833 to 1,374 s each on 16 vCPUs (AMD EPYC, Intel Xeon).", "HSE06 levels in VASP, 4 runs (97 to 104 atoms): 164 to 685 s each on 16 vCPUs (AMD EPYC, Intel Xeon).", "r²SCAN optical spectrum in VASP, 4 runs (97 to 104 atoms): 694 to 1,645 s each on 16 vCPUs (AMD EPYC).", "r²SCAN+rVV10 elastic constants in VASP, with no result: 1,642 s on 16 vCPUs (AMD EPYC)."]}